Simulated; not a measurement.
{"formula": "NaV5Te8", "space_group": "Cm", "property": "electric field gradients and quadrupole couplings", "method": {"name": "r²SCAN+rVV10", "program": "dft", "known_error": "In our tests on 74 crystals, none a known magnet or with a U, 83 quadrupole couplings lay typically 10% from the measured ones, but small ones can be far off, and in four salts with nearly degenerate d orbitals Fe's Mössbauer splittings were mostly 1.6 to 3 times too large."}, "notes": ["The gradients are for atoms at rest. Vzz is the tensor's principal value of largest size. A coupling is the size of eQVzz/h, for the isotope's tabulated quadrupole moment Q (Stone, IAEA, INDC(NDS)-0833, 2021). A site's number counts its element's sites in the structure's order.", "Spin–orbit coupling is left out, which can move the gradients at and beside Te. In our tests it moved some heavy elements' by next to nothing, and Bi's in Bi₂Se₃ by over half.", "The gradients are those of the magnetic state, whose order, uneven filling of the orbitals or slight distortion can give a site a gradient or an asymmetry that the structure's symmetry forbids. Where it makes a site's atoms differ, the largest is given. An NQR line leaves out the hyperfine field of that order, which would split it.", "The remaining notes are on the crystal's structure and ground state.", "r²SCAN+rVV10 can choose the wrong magnetic order, or give one to a crystal that really has none."], "caution": "Some of these results are doubtful; see the notes after them.", "values": {"sites": {"Na": {"Vzz_1e21_V_per_m2": 0.32, "asymmetry": 0.61, "Vzz_axis": "at 83° to its shortest bond (to Te)", "isotope": "23Na", "quadrupole_coupling_size_MHz": 0.815, "highest_NQR_line_MHz": 0.432}, "V1": {"Vzz_1e21_V_per_m2": -6.22, "asymmetry": 0.17, "isotope": "51V", "quadrupole_coupling_size_MHz": 7.82, "highest_NQR_line_MHz": 1.67}, "V2": {"Vzz_1e21_V_per_m2": 2.27, "asymmetry": 0.2, "isotope": "51V", "quadrupole_coupling_size_MHz": 2.86, "highest_NQR_line_MHz": 0.61}, "V3": {"Vzz_1e21_V_per_m2": -2.26, "asymmetry": 0.93, "isotope": "51V", "quadrupole_coupling_size_MHz": 2.84, "highest_NQR_line_MHz": 0.553}, "V4": {"Vzz_1e21_V_per_m2": 2.5, "asymmetry": 0.66, "isotope": "51V", "quadrupole_coupling_size_MHz": 3.14, "highest_NQR_line_MHz": 0.642}, "V5": {"Vzz_1e21_V_per_m2": 2.29, "asymmetry": 0.47, "isotope": "51V", "quadrupole_coupling_size_MHz": 2.88, "highest_NQR_line_MHz": 0.604}, "Te1": {"Vzz_1e21_V_per_m2": 12.6, "asymmetry": 0.36}, "Te2": {"Vzz_1e21_V_per_m2": -8.4, "asymmetry": 0.68}, "Te3": {"Vzz_1e21_V_per_m2": -16.4, "asymmetry": 0.49}, "Te4": {"Vzz_1e21_V_per_m2": -7.9, "asymmetry": 0.78}, "Te5": {"Vzz_1e21_V_per_m2": -6.81, "asymmetry": 0.66}, "Te6": {"Vzz_1e21_V_per_m2": -14.1, "asymmetry": 0.36}, "Te7": {"Vzz_1e21_V_per_m2": -6.63, "asymmetry": 0.26}, "Te8": {"Vzz_1e21_V_per_m2": 12.2, "asymmetry": 0.6}}}, "structure": {"cell": {"a": 20.561, "b": 3.939, "c": 9.322, "beta": 106.99}, "sites": [["Na", "2a", 0, 0, 0], ["V", "2a", 0.1331, 0, 0.4754], ["V", "2a", 0.1809, 0, 0.8335], ["V", "2a", 0.4617, 0, 0.4986], ["V", "2a", 0.7588, 0, 0.1387], ["V", "2a", 0.8287, 0, 0.5159], ["Te", "2a", 0.0476, 0, 0.6455], ["Te", "2a", 0.2383, 0, 0.3385], ["Te", "2a", 0.3088, 0, 0.9988], ["Te", "2a", 0.397, 0, 0.7086], ["Te", "2a", 0.5513, 0, 0.3075], ["Te", "2a", 0.6313, 0, 0.9814], ["Te", "2a", 0.7184, 0, 0.6536], ["Te", "2a", 0.8975, 0, 0.3128]], "relaxed_in": "r²SCAN+rVV10", "starting_structure": "a calculated one from the Alexandria database"}, "ground_state": {"method": "r²SCAN+rVV10", "program": "dft", "energy_above_hull_meV_per_atom": 43, "magnetic_order": "antiferromagnetic"}, "notes_on_the_results": {"notes": ["Where the asymmetry is near 1, Vzz's sign and axis say little.", "The remaining notes are on the crystal's structure and ground state.", "Calculated moments can open a gap as narrow as this crystal's in one that is really a metal, as r²SCAN's do in TaSe₂, though a real gap may also be wider."]}, "run_times": {"this_property": ["r²SCAN+rVV10 single point with electric field gradients (28 atoms, 180 k-points, spin-polarised): 7.0 min on 16 vCPUs (Intel Xeon)."]}}